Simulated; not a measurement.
{"formula": "Sr2Ir4GaSn3", "space_group": "P-4m2", "property": "Bader charges", "method": {"name": "r²SCAN, with Bader's analysis of the density", "program": "our DFT code", "known_error": "In our tests on over 100 crystals, our DFT code's and VASP's mean charges of an element differed by 0.01 e in the median, and by about 0.3 e at most, in perchlorates, where our DFT code's match a calculation with all the electrons."}, "notes": ["Sites are numbered by element in the order of the structure's list, and are given only where an element's atoms differ by 0.05 e or more.", "A Bader charge is not an oxidation state: in a salt it's usually smaller, and in an alloy it also counts how the atoms share the space.", "Our own script averages the atoms' charges, and gives any maximum of the density on a bond between two like atoms of a non-metal or metalloid to those atoms.", "Electrons between the atoms, as in an electride, count as an atom's unless the density has a maximum there.", "The values leave out spin–orbit coupling."], "structure": {"cell": {"a": 4.44, "c": 10.897}, "sites": [["Sr", "2g", 0, 0.5, 0.2501], ["Ir", "1a", 0, 0, 0], ["Ir", "1b", 0.5, 0.5, 0], ["Ir", "2g", 0, 0.5, 0.6262], ["Ga", "1c", 0.5, 0.5, 0.5], ["Sn", "1d", 0, 0, 0.5], ["Sn", "2g", 0, 0.5, 0.8698]], "relaxed_in": "r²SCAN", "starting_structure": "a calculated one from the Alexandria database"}, "values": {"mean_charges_e": {"Sr": 1.43, "Ir": -1.23, "Ga": 0.47, "Sn": 0.53}, "charges_of_unlike_sites_e": {"Ir1": -0.99, "Ir2": -0.99, "Ir3": -1.46, "Sn1": 0.6, "Sn2": 0.49}, "mean_basin_volumes_Å3": {"Sr": 18.2, "Ir": 26.0, "Ga": 15.5, "Sn": 19.7}}, "ground_state": {"method": "r²SCAN", "program": "our DFT code", "energy_above_hull_meV_per_atom": 23, "magnetic_order": "none"}, "run_times": {"this_property": ["Our DFT code, r²SCAN single point with Bader charges (10 atoms, 384 k-points): 44 s on 4 vCPUs (AMD EPYC)."]}}